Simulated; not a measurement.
{"formula": "La3YSb4", "space_group": "Cmmm", "property": "relaxed structure and formation energy", "method": {"name": "r²SCAN+rVV10", "program": "dft"}, "notes": ["A learned potential took the relaxation's first steps, and DFT finished it. No distortion of lower symmetry was looked for, except any that an order of spins or orbitals brings, so the crystal may be unstable against one.", "The values with spin–orbit coupling rest on a further run, with no atom moved. All the others leave it out.", "The hull is built from a list of measured and predicted phases of these elements, in the same method. Most of those were relaxed by a learned potential and then loosely by DFT, which in a few left the potential's cell as it was.", "In our tests the cohesive energies of 22 transition metals missed by 0.4 eV per atom on average, and a compound carries its elements' errors in proportion.", "The states at the Fermi level are averaged over about 0.1 eV.", "A label such as La1 counts that element's sites, in the structure's order.", "The formation energy is relative to double hcp La, hcp Y (ferromagnetic in r²SCAN+rVV10, unlike the real metal; the moments lower that metal by about 40 meV per Y atom) and rhombohedral Sb.", "Our list of phases has no other structure of this formula, so none was compared."], "structure": {"cell": {"a": 9.112, "b": 12.891, "c": 4.563}, "sites": [["La", "2a", 0, 0, 0], ["La", "4f", 0.25, 0.25, 0.5], ["Y", "2b", 0.5, 0, 0], ["Sb", "4h", 0.2588, 0, 0.5], ["Sb", "4i", 0, 0.2544, 0]], "relaxed_in": "r²SCAN+rVV10", "before_relaxation": {"source": "a calculated one from the Alexandria database", "space_group": "Cmmm", "cell": {"a": 9.131, "b": 12.915, "c": 4.574}, "sites": [["La", "2a", 0, 0, 0], ["La", "4f", 0.25, 0.25, 0.5], ["Y", "2b", 0.5, 0, 0], ["Sb", "4h", 0.2583, 0, 0.5], ["Sb", "4i", 0, 0.2543, 0]]}}, "values": {"formation_energy_eV_per_atom": -1.479, "energy_above_hull_meV_per_atom": 12, "cohesive_energy_eV_per_atom": 5.01, "band_gap_eV": 0.0, "states_at_fermi_level_per_eV_per_atom": 0.09, "unenhanced_sommerfeld_coefficient_mJ_per_K2_per_mol_of_atoms": 0.21, "density_g_per_cm3": 6.15, "volume_Å3_per_atom": 33.5, "magnetic_order": "none", "formation_energy_with_spin_orbit_eV_per_atom": -1.483, "band_gap_with_spin_orbit_eV": 0.0, "states_at_fermi_level_with_spin_orbit_per_eV_per_atom": 0.1, "dimensions_of_bonding": 3, "is_polar": false, "nearest_neighbours_Å": {"Y–Sb": 3.17, "La–Sb": 3.22}, "neighbours": {"La1": "6 Sb at 3.28 Å [octahedron]", "La2": "6 Sb at 3.22 Å [octahedron]", "Y": "6 Sb at 3.17 Å [octahedron]", "Sb1": "2 Y at 3.17 Å and 4 La (2 at 3.22 and 2 at 3.28 Å)", "Sb2": "1 Y at 3.17 Å and 5 La (4 at 3.22 and 1 at 3.28 Å)"}, "lowest_mixture_of_other_formulas": [{"formula": "LaSb", "space_group": "Fm-3m", "share_of_atoms": 0.75, "formation_energy_eV_per_atom": -1.52, "structure_is_from": "the Materials Project"}, {"formula": "YSb", "space_group": "Fm-3m", "share_of_atoms": 0.25, "formation_energy_eV_per_atom": -1.405, "structure_is_from": "the Materials Project"}], "energy_above_that_mixture_meV_per_atom": 12}, "notes_on_the_results": {"notes": ["The relaxed crystal is itself among the listed phases, one from Alexandria.", "No lower state came from starting with parallel spins.", "It has no gap, as the valence and conduction bands overlap, by at least 0.35 eV.", "With spin–orbit coupling it has no gap, as the valence and conduction bands overlap by at least 0.53 eV. Without it there is none, as they overlap by at least 0.35 eV. The two overlaps come from different k-points, so a change in them needn't all be the coupling's."], "on_the_method": {"known_error": "On compounds with a large volume per atom in our tests, it missed measured formation enthalpies by 0.06 eV per atom and volumes by 1.7% on average. Its competing phases and elements may have used any of our builds. Put on one zero, their energies agreed within 0.13 meV per atom in nine of ten, but about one magnetic run in fifty ended in another state."}}, "run_times": {"relaxation_and_ground_state": ["The learned potential PET-MAD, first guess at the structure, which DFT may not use (8 atoms): 11 s on 4 vCPUs (AMD EPYC).", "r²SCAN+rVV10 single point, 4 runs (8 atoms): from 9 s (120 k-points, light settings) to 14 s (120 k-points, spin-polarised, light settings) on 4 vCPUs (AMD EPYC), summing to 48 s.", "r²SCAN+rVV10 single point (8 atoms, 336 k-points): 12 s on 16 vCPUs (AMD EPYC).", "r²SCAN+rVV10 relaxation (8 atoms, 128 k-points, 4 steps): 12 s on 16 vCPUs (AMD EPYC).", "r²SCAN+rVV10 single point with band energies, 2 runs (8 atoms, 180 k-points): 16 s (bands at 156 k-points) and 19 s (bands at 454 k-points) on 16 vCPUs (AMD EPYC).", "r²SCAN+rVV10 single point with band energies (8 atoms, 180 k-points, bands at 8 k-points): 18 s on 4 vCPUs (AMD EPYC).", "r²SCAN+rVV10 single point with density of states (8 atoms, 105 k-points, 840-point k-mesh for the density of states): 10 s on 16 vCPUs (AMD EPYC).", "r²SCAN+rVV10+SOC single point with density of states (8 atoms, 105 k-points, 840-point k-mesh for the density of states): 30 s on 16 vCPUs (AMD EPYC).", "r²SCAN+rVV10+SOC single point with band energies (8 atoms, 105 k-points, bands at 12 k-points): 14 s on 16 vCPUs (AMD EPYC).", "Together these used 35 vCPU-minutes."]}}